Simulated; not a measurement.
{"series": "Dopants on 3.7% of the Si sites of 3C-SiC (1.8×10²¹ cm⁻³)", "what_changes": "the dopant", "about": "These values are gathered from the members' own records, and the series may have further members that aren't given here. A pair of members is compared in the methods that have both. The methods disagree on it if two put it in opposite orders, each by more than any stated margin, and it's otherwise too close to tell if one is within that margin. Signs are counted likewise. A percentage is null where the mean size is within the margin. Agreement between methods doesn't show that they're right.", "quantities": [{"quantity": "free electrons for each dopant, with holes negative", "methods_and_checks": ["Plane-wave PAW calculations in VASP 6.6.1 (our patched build) of ordered supercells with the undoped lattice, on r²SCAN's structures (with rVV10 in a layered host), with no spin–orbit coupling. Our own script unfolds their bands onto the host's."], "members": [{"member": "B", "HSE06": -1.0, "r²SCAN": -1.0, "TASK": -1.0, "LAK": -1.0}, {"member": "N", "note": "It lowers its site's symmetry to the point group 3m. In HSE06, r²SCAN, TASK and LAK it has a moment. In HSE06, r²SCAN, TASK and LAK a band edge isn't well defined.", "HSE06": 0.0, "r²SCAN": 0.0, "TASK": 0.0, "LAK": 0.0}, {"member": "Al", "HSE06": -1.0, "r²SCAN": -1.0, "TASK": -1.0, "LAK": -1.0}, {"member": "P", "HSE06": 1.0, "r²SCAN": 1.0, "TASK": 1.0, "LAK": 1.0}, {"member": "Ga", "note": "In HSE06, r²SCAN, TASK and LAK its effect on the Fermi level is uncertain.", "HSE06": -1.0, "r²SCAN": -1.0, "TASK": -1.0, "LAK": -1.0}, {"member": "Ge", "HSE06": 0.0, "r²SCAN": 0.0, "TASK": 0.0, "LAK": 0.0}, {"member": "As", "HSE06": 1.0, "r²SCAN": 1.0, "TASK": 1.0, "LAK": 1.0}, {"member": "In", "note": "In HSE06, r²SCAN, TASK and LAK it has a moment. In HSE06, r²SCAN, TASK and LAK its carriers are neither clearly free nor clearly bound. In HSE06, r²SCAN, TASK and LAK a band edge isn't well defined."}, {"member": "Sn", "HSE06": 0.0, "r²SCAN": 0.0, "TASK": 0.0, "LAK": 0.0}, {"member": "Sb", "HSE06": 1.0, "r²SCAN": 1.0, "TASK": 1.0, "LAK": 1.0}, {"member": "Te", "note": "Another site or form lies close, and the other methods might prefer it. In HSE06, r²SCAN, TASK and LAK its effect on the Fermi level is uncertain.", "HSE06": 2.0, "r²SCAN": 2.0, "TASK": 2.0, "LAK": 2.0}, {"member": "Bi", "HSE06": 1.0, "r²SCAN": 1.0, "TASK": 1.0, "LAK": 1.0}], "agreement": {"margin": 0.15, "all methods": {"on_each_member's_sign": {"agree": 8, "disagree": 0, "too_close_to_tell": 3}, "on_each_pair's_order": {"agree": 43, "disagree": 0, "too_close_to_tell": 12}}, "r²SCAN against HSE06": {"on_each_member's_sign": {"agree": 8, "disagree": 0, "too_close_to_tell": 3}, "on_each_pair's_order": {"agree": 43, "disagree": 0, "too_close_to_tell": 12}, "mean_difference": 0.0, "mean_absolute_difference_as_percent_of_the_mean_size": 0.0, "mean_absolute_difference_in_changes_between_members_as_percent_of_their_mean_size": 0.0}, "TASK against HSE06": {"on_each_member's_sign": {"agree": 8, "disagree": 0, "too_close_to_tell": 3}, "on_each_pair's_order": {"agree": 43, "disagree": 0, "too_close_to_tell": 12}, "mean_difference": 0.0, "mean_absolute_difference_as_percent_of_the_mean_size": 0.0, "mean_absolute_difference_in_changes_between_members_as_percent_of_their_mean_size": 0.0}, "LAK against HSE06": {"on_each_member's_sign": {"agree": 8, "disagree": 0, "too_close_to_tell": 3}, "on_each_pair's_order": {"agree": 43, "disagree": 0, "too_close_to_tell": 12}, "mean_difference": 0.0, "mean_absolute_difference_as_percent_of_the_mean_size": 0.0, "mean_absolute_difference_in_changes_between_members_as_percent_of_their_mean_size": 0.0}}}, {"quantity": "the change in the gap between the host's band edges, at the undoped lattice, in eV", "methods_and_checks": ["Plane-wave PAW calculations in VASP 6.6.1 (our patched build) of ordered supercells with the undoped lattice, on r²SCAN's structures (with rVV10 in a layered host), with no spin–orbit coupling. Our own script unfolds their bands onto the host's. None of these functionals has the carriers' dynamical screening, which narrows a real doped crystal's gap, and only the hybrid has part of their exchange. The gap's narrowing by carriers missed our check: for Si in β-Ga₂O₃ and Zn in GaAs, HSE06 gave only about 12% of that inferred from measurements, and the meta-GGAs about 5%. For 11 isovalent dopants in tetrahedral hosts and In₂O₃, HSE06's change of gap, with the lattice free, always had the measured sign, and a median error of 0.02 eV, or 18% (15 to 34% in the meta-GGAs). It missed our check on the differences between one host's dopants. The array's shape matters. For 147 dopants in two shapes of cell, scaled to one concentration, r²SCAN's change of gap differed by a median of 0.012 eV (28% of it), and for one in ten by over 0.04 eV, or more than its own size. The edges are the host's own, at Γ and at X, and each is the mean of any states that the dopant splits, at one k-point of the cell. Its own states, a split-off one or another valley may lie further into the gap."], "members": [{"member": "B", "HSE06": -0.092, "r²SCAN": -0.031, "TASK": -0.038, "LAK": -0.034}, {"member": "N", "note": "It lowers its site's symmetry to the point group 3m. In HSE06, r²SCAN, TASK and LAK it has a moment. In HSE06, r²SCAN, TASK and LAK a band edge isn't well defined."}, {"member": "Al", "HSE06": -0.113, "r²SCAN": -0.046, "TASK": -0.042, "LAK": -0.054}, {"member": "P", "HSE06": -0.078, "r²SCAN": -0.025, "TASK": -0.061, "LAK": -0.066}, {"member": "Ga", "note": "In HSE06, r²SCAN, TASK and LAK its effect on the Fermi level is uncertain.", "HSE06": -0.152, "r²SCAN": -0.082, "TASK": -0.081, "LAK": -0.102}, {"member": "Ge", "HSE06": 0.006, "r²SCAN": 0.007, "TASK": 0.008, "LAK": 0.005}, {"member": "As", "HSE06": -0.069, "r²SCAN": -0.013, "TASK": -0.047, "LAK": -0.052}, {"member": "In", "note": "In HSE06, r²SCAN, TASK and LAK it has a moment. In HSE06, r²SCAN, TASK and LAK its carriers are neither clearly free nor clearly bound. In HSE06, r²SCAN, TASK and LAK a band edge isn't well defined."}, {"member": "Sn", "HSE06": -0.046, "r²SCAN": -0.044, "TASK": -0.043, "LAK": -0.071}, {"member": "Sb", "HSE06": -0.094, "r²SCAN": -0.033, "TASK": -0.068, "LAK": -0.086}, {"member": "Te", "note": "Another site or form lies close, and the other methods might prefer it. In HSE06, r²SCAN, TASK and LAK its effect on the Fermi level is uncertain.", "HSE06": -0.201, "r²SCAN": -0.134, "TASK": -0.204, "LAK": -0.227}, {"member": "Bi", "HSE06": -0.07, "r²SCAN": 0.001, "TASK": -0.03, "LAK": -0.056}], "agreement": {"margin": 0.01, "all methods": {"on_each_member's_sign": {"agree": 8, "disagree": 0, "too_close_to_tell": 2}, "on_each_pair's_order": {"agree": 25, "disagree": 11, "too_close_to_tell": 9}}, "r²SCAN against HSE06": {"on_each_member's_sign": {"agree": 8, "disagree": 0, "too_close_to_tell": 2}, "on_each_pair's_order": {"agree": 32, "disagree": 5, "too_close_to_tell": 8}, "mean_difference": 0.0509, "mean_absolute_difference_as_percent_of_the_mean_size": 55.3, "mean_absolute_difference_in_changes_between_members_as_percent_of_their_mean_size": 41.5}, "TASK against HSE06": {"on_each_member's_sign": {"agree": 9, "disagree": 0, "too_close_to_tell": 1}, "on_each_pair's_order": {"agree": 29, "disagree": 4, "too_close_to_tell": 12}, "mean_difference": 0.0303, "mean_absolute_difference_as_percent_of_the_mean_size": 33.6, "mean_absolute_difference_in_changes_between_members_as_percent_of_their_mean_size": 50.7}, "LAK against HSE06": {"on_each_member's_sign": {"agree": 9, "disagree": 0, "too_close_to_tell": 1}, "on_each_pair's_order": {"agree": 29, "disagree": 9, "too_close_to_tell": 7}, "mean_difference": 0.0166, "mean_absolute_difference_as_percent_of_the_mean_size": 29.3, "mean_absolute_difference_in_changes_between_members_as_percent_of_their_mean_size": 56.0}}}, {"quantity": "the change in the gap once the lattice is free, in eV", "methods_and_checks": ["Plane-wave PAW calculations in VASP 6.6.1 (our patched build) of ordered supercells with the undoped lattice, on r²SCAN's structures (with rVV10 in a layered host), with no spin–orbit coupling. Our own script unfolds their bands onto the host's. None of these functionals has the carriers' dynamical screening, which narrows a real doped crystal's gap, and only the hybrid has part of their exchange. The gap's narrowing by carriers missed our check: for Si in β-Ga₂O₃ and Zn in GaAs, HSE06 gave only about 12% of that inferred from measurements, and the meta-GGAs about 5%. For 11 isovalent dopants in tetrahedral hosts and In₂O₃, HSE06's change of gap, with the lattice free, always had the measured sign, and a median error of 0.02 eV, or 18% (15 to 34% in the meta-GGAs). It missed our check on the differences between one host's dopants. The array's shape matters. For 147 dopants in two shapes of cell, scaled to one concentration, r²SCAN's change of gap differed by a median of 0.012 eV (28% of it), and for one in ten by over 0.04 eV, or more than its own size. The edges are the host's own, at Γ and at X, and each is the mean of any states that the dopant splits, at one k-point of the cell. Its own states, a split-off one or another valley may lie further into the gap. To that is added the undoped host's change of gap, in r²SCAN, under the strain that would free the doped cell."], "members": [{"member": "B", "HSE06": -0.099, "r²SCAN": -0.038, "TASK": -0.045, "LAK": -0.041}, {"member": "N", "note": "It lowers its site's symmetry to the point group 3m. In HSE06, r²SCAN, TASK and LAK it has a moment. In HSE06, r²SCAN, TASK and LAK a band edge isn't well defined."}, {"member": "Al", "HSE06": -0.109, "r²SCAN": -0.042, "TASK": -0.038, "LAK": -0.05}, {"member": "P", "HSE06": -0.081, "r²SCAN": -0.028, "TASK": -0.064, "LAK": -0.069}, {"member": "Ga", "note": "In HSE06, r²SCAN, TASK and LAK its effect on the Fermi level is uncertain.", "HSE06": -0.147, "r²SCAN": -0.077, "TASK": -0.076, "LAK": -0.097}, {"member": "Ge", "HSE06": 0.01, "r²SCAN": 0.01, "TASK": 0.012, "LAK": 0.008}, {"member": "As", "HSE06": -0.066, "r²SCAN": -0.011, "TASK": -0.044, "LAK": -0.05}, {"member": "In", "note": "In HSE06, r²SCAN, TASK and LAK it has a moment. In HSE06, r²SCAN, TASK and LAK its carriers are neither clearly free nor clearly bound. In HSE06, r²SCAN, TASK and LAK a band edge isn't well defined."}, {"member": "Sn", "HSE06": -0.034, "r²SCAN": -0.032, "TASK": -0.031, "LAK": -0.059}, {"member": "Sb", "HSE06": -0.084, "r²SCAN": -0.022, "TASK": -0.058, "LAK": -0.075}, {"member": "Te", "note": "Another site or form lies close, and the other methods might prefer it. In HSE06, r²SCAN, TASK and LAK its effect on the Fermi level is uncertain.", "HSE06": -0.191, "r²SCAN": -0.125, "TASK": -0.194, "LAK": -0.217}, {"member": "Bi", "HSE06": -0.055, "r²SCAN": 0.016, "TASK": -0.015, "LAK": -0.042}], "agreement": {"margin": 0.01, "all methods": {"on_each_member's_sign": {"agree": 8, "disagree": 1, "too_close_to_tell": 1}, "on_each_pair's_order": {"agree": 27, "disagree": 7, "too_close_to_tell": 11}}, "r²SCAN against HSE06": {"on_each_member's_sign": {"agree": 8, "disagree": 1, "too_close_to_tell": 1}, "on_each_pair's_order": {"agree": 35, "disagree": 2, "too_close_to_tell": 8}, "mean_difference": 0.0507, "mean_absolute_difference_as_percent_of_the_mean_size": 57.9, "mean_absolute_difference_in_changes_between_members_as_percent_of_their_mean_size": 41.0}, "TASK against HSE06": {"on_each_member's_sign": {"agree": 9, "disagree": 0, "too_close_to_tell": 1}, "on_each_pair's_order": {"agree": 35, "disagree": 5, "too_close_to_tell": 5}, "mean_difference": 0.0303, "mean_absolute_difference_as_percent_of_the_mean_size": 35.3, "mean_absolute_difference_in_changes_between_members_as_percent_of_their_mean_size": 49.7}, "LAK against HSE06": {"on_each_member's_sign": {"agree": 9, "disagree": 0, "too_close_to_tell": 1}, "on_each_pair's_order": {"agree": 29, "disagree": 6, "too_close_to_tell": 10}, "mean_difference": 0.0164, "mean_absolute_difference_as_percent_of_the_mean_size": 30.8, "mean_absolute_difference_in_changes_between_members_as_percent_of_their_mean_size": 54.8}}}, {"quantity": "the Fermi level's depth into the valence band, in eV", "methods_and_checks": ["Plane-wave PAW calculations in VASP 6.6.1 (our patched build) of ordered supercells with the undoped lattice, on r²SCAN's structures (with rVV10 in a layered host), with no spin–orbit coupling. Our own script unfolds their bands onto the host's. The rise of the absorption edge, or of the Fermi level over the valence edge, missed our check: for 10 donors in oxides and GaN, HSE06's was always above the measured one, by a median of 0.24 eV, or 82%, and the meta-GGAs' by 0.23 to 0.29 eV. It had the right order in 39 of the 41 pairs of one lab's samples that differ by over 0.05 eV. Between two shapes of cell, for 120 donors and acceptors in r²SCAN, the dopant's effect on the Fermi level differed by a median of 0.006 eV (2% of its depth), and for one in ten by over 0.04 eV (9%). Its effect on the mass differed by under 4% of the mass for nine in ten."], "members": [{"member": "B", "HSE06": 0.232, "r²SCAN": 0.197, "TASK": 0.207, "LAK": 0.201}, {"member": "Al", "HSE06": 0.203, "r²SCAN": 0.169, "TASK": 0.176, "LAK": 0.171}, {"member": "Ga", "note": "In HSE06, r²SCAN, TASK and LAK its effect on the Fermi level is uncertain.", "HSE06": 0.225, "r²SCAN": 0.192, "TASK": 0.2, "LAK": 0.194}], "agreement": {"margin": 0.03, "all methods": {"on_each_member's_sign": {"agree": 3, "disagree": 0}, "on_each_pair's_order": {"agree": 0, "disagree": 0, "too_close_to_tell": 3}}, "r²SCAN against HSE06": {"on_each_member's_sign": {"agree": 3, "disagree": 0}, "on_each_pair's_order": {"agree": 0, "disagree": 0, "too_close_to_tell": 3}, "mean_difference": -0.034, "mean_absolute_difference_as_percent_of_the_mean_size": 15.5, "mean_absolute_difference_in_changes_between_members_as_percent_of_their_mean_size": null}, "TASK against HSE06": {"on_each_member's_sign": {"agree": 3, "disagree": 0}, "on_each_pair's_order": {"agree": 0, "disagree": 0, "too_close_to_tell": 3}, "mean_difference": -0.0257, "mean_absolute_difference_as_percent_of_the_mean_size": 11.7, "mean_absolute_difference_in_changes_between_members_as_percent_of_their_mean_size": null}, "LAK against HSE06": {"on_each_member's_sign": {"agree": 3, "disagree": 0}, "on_each_pair's_order": {"agree": 0, "disagree": 0, "too_close_to_tell": 3}, "mean_difference": -0.0313, "mean_absolute_difference_as_percent_of_the_mean_size": 14.2, "mean_absolute_difference_in_changes_between_members_as_percent_of_their_mean_size": null}}}, {"quantity": "the holes' optical mass, in free electron masses", "methods_and_checks": ["Plane-wave PAW calculations in VASP 6.6.1 (our patched build) of ordered supercells with the undoped lattice, on r²SCAN's structures (with rVV10 in a layered host), with no spin–orbit coupling. Our own script unfolds their bands onto the host's. The masses missed our check against measured plasma energies: for 10 pairs of host and dopant, HSE06's median error was 32%, and the meta-GGAs' 19 to 34%. In HSE06, Mo in In₂O₃ got no mass, and counts as a miss. P in Ge was within 1%, Sn in In₂O₃ about 10% too light, C in GaAs 45% too heavy, and Nb in SrTiO₃ 65% too light. Two labs' masses for Al in ZnO themselves differ by a factor of 1.8. Between two shapes of cell, for 120 donors and acceptors in r²SCAN, the dopant's effect on the Fermi level differed by a median of 0.006 eV (2% of its depth), and for one in ten by over 0.04 eV (9%). Its effect on the mass differed by under 4% of the mass for nine in ten."], "members": [{"member": "B", "HSE06": 0.668, "r²SCAN": 0.71, "TASK": 0.673, "LAK": 0.71}, {"member": "Al", "HSE06": 0.733, "r²SCAN": 0.781, "TASK": 0.739, "LAK": 0.787}, {"member": "Ga", "note": "In HSE06, r²SCAN, TASK and LAK its effect on the Fermi level is uncertain.", "HSE06": 0.725, "r²SCAN": 0.767, "TASK": 0.727, "LAK": 0.782}], "agreement": {"margin": 0.06, "all methods": {"on_each_member's_sign": {"agree": 3, "disagree": 0}, "on_each_pair's_order": {"agree": 1, "disagree": 0, "too_close_to_tell": 2}}, "r²SCAN against HSE06": {"on_each_member's_sign": {"agree": 3, "disagree": 0}, "on_each_pair's_order": {"agree": 1, "disagree": 0, "too_close_to_tell": 2}, "mean_difference": 0.044, "mean_absolute_difference_as_percent_of_the_mean_size": 6.2, "mean_absolute_difference_in_changes_between_members_as_percent_of_their_mean_size": null}, "TASK against HSE06": {"on_each_member's_sign": {"agree": 3, "disagree": 0}, "on_each_pair's_order": {"agree": 1, "disagree": 0, "too_close_to_tell": 2}, "mean_difference": 0.00433, "mean_absolute_difference_as_percent_of_the_mean_size": 0.6, "mean_absolute_difference_in_changes_between_members_as_percent_of_their_mean_size": null}, "LAK against HSE06": {"on_each_member's_sign": {"agree": 3, "disagree": 0}, "on_each_pair's_order": {"agree": 1, "disagree": 0, "too_close_to_tell": 2}, "mean_difference": 0.051, "mean_absolute_difference_as_percent_of_the_mean_size": 7.2, "mean_absolute_difference_in_changes_between_members_as_percent_of_their_mean_size": null}}}, {"quantity": "the holes' optical mass over that of the undoped host's rigid bands with as many, less one, in %", "methods_and_checks": ["Plane-wave PAW calculations in VASP 6.6.1 (our patched build) of ordered supercells with the undoped lattice, on r²SCAN's structures (with rVV10 in a layered host), with no spin–orbit coupling. Our own script unfolds their bands onto the host's. Between two shapes of cell, for 120 donors and acceptors in r²SCAN, the dopant's effect on the Fermi level differed by a median of 0.006 eV (2% of its depth), and for one in ten by over 0.04 eV (9%). Its effect on the mass differed by under 4% of the mass for nine in ten."], "members": [{"member": "B", "HSE06": -2.0, "r²SCAN": 0.0, "TASK": 0.0, "LAK": 0.0}, {"member": "Al", "HSE06": 7.0, "r²SCAN": 10.0, "TASK": 10.0, "LAK": 11.0}, {"member": "Ga", "note": "In HSE06, r²SCAN, TASK and LAK its effect on the Fermi level is uncertain.", "HSE06": 6.0, "r²SCAN": 8.0, "TASK": 8.0, "LAK": 11.0}], "agreement": {"margin": 8.0, "all methods": {"on_each_member's_sign": {"agree": 0, "disagree": 0, "too_close_to_tell": 3}, "on_each_pair's_order": {"agree": 1, "disagree": 0, "too_close_to_tell": 2}}, "r²SCAN against HSE06": {"on_each_member's_sign": {"agree": 0, "disagree": 0, "too_close_to_tell": 3}, "on_each_pair's_order": {"agree": 1, "disagree": 0, "too_close_to_tell": 2}, "mean_difference": 2.33, "mean_absolute_difference_as_percent_of_the_mean_size": null, "mean_absolute_difference_in_changes_between_members_as_percent_of_their_mean_size": null}, "TASK against HSE06": {"on_each_member's_sign": {"agree": 0, "disagree": 0, "too_close_to_tell": 3}, "on_each_pair's_order": {"agree": 1, "disagree": 0, "too_close_to_tell": 2}, "mean_difference": 2.33, "mean_absolute_difference_as_percent_of_the_mean_size": null, "mean_absolute_difference_in_changes_between_members_as_percent_of_their_mean_size": null}, "LAK against HSE06": {"on_each_member's_sign": {"agree": 0, "disagree": 0, "too_close_to_tell": 3}, "on_each_pair's_order": {"agree": 1, "disagree": 0, "too_close_to_tell": 2}, "mean_difference": 3.67, "mean_absolute_difference_as_percent_of_the_mean_size": null, "mean_absolute_difference_in_changes_between_members_as_percent_of_their_mean_size": null}}}, {"quantity": "the lattice's mean linear strain over the dopants' density, in Å³", "methods_and_checks": ["r²SCAN in VASP 6.6.1 (our patched build): the stress of an ordered supercell, relaxed at the undoped lattice, over the host's stiffness. Against measured lattices, for 17 dopants in Si, Ge, diamond, GaAs, GaSb and two oxides, the median error in the strain over the dopants' density was 0.25 Å³, or 9%, with every sign right, which passed our check. In those oxides, Nb's in SrTiO₃ was 1% too large, and Sn's in In₂O₃ 37% too small. It has no layered host."], "members": [{"member": "B", "r²SCAN": -2.05}, {"member": "N", "note": "It lowers its site's symmetry to the point group 3m. In HSE06, r²SCAN, TASK and LAK it has a moment. In HSE06, r²SCAN, TASK and LAK a band edge isn't well defined.", "r²SCAN": -1.71}, {"member": "Al", "r²SCAN": 1.16}, {"member": "P", "r²SCAN": -0.89}, {"member": "Ga", "note": "In HSE06, r²SCAN, TASK and LAK its effect on the Fermi level is uncertain.", "r²SCAN": 1.41}, {"member": "Ge", "r²SCAN": 1.03}, {"member": "As", "r²SCAN": 0.65}, {"member": "In", "note": "In HSE06, r²SCAN, TASK and LAK it has a moment. In HSE06, r²SCAN, TASK and LAK its carriers are neither clearly free nor clearly bound. In HSE06, r²SCAN, TASK and LAK a band edge isn't well defined.", "r²SCAN": 3.53}, {"member": "Sn", "r²SCAN": 3.38}, {"member": "Sb", "r²SCAN": 3.0}, {"member": "Te", "note": "Another site or form lies close, and the other methods might prefer it. In HSE06, r²SCAN, TASK and LAK its effect on the Fermi level is uncertain.", "r²SCAN": 2.84}, {"member": "Bi", "r²SCAN": 4.23}]}, {"quantity": "the scattering potential for holes, in eV Å³", "methods_and_checks": ["Plane-wave PAW calculations in VASP 6.6.1 (our patched build) of ordered supercells with the undoped lattice, on r²SCAN's structures (with rVV10 in a layered host), with no spin–orbit coupling. Our own script unfolds their bands onto the host's. The array folds host states near the valence edge onto each other, and the dopant's self-consistent potential mixes them. The scattering potential is the root-mean-square matrix element between those that first become nearly level, about 0.26 eV from the edge and 0.83 Å⁻¹ apart, times the cell's volume. Where a second band is nearly level at the same wavevector, the mean includes the element with it too, which may be zero by symmetry. In the Born approximation the rate of scattering between them goes as its square. It isn't a mobility, and says nothing of scattering between other states. It's left out where the dopant mixes them strongly with further levels. It hasn't been checked against measurements."], "members": [{"member": "B", "HSE06": 16.0, "r²SCAN": 15.0, "TASK": 16.0, "LAK": 15.0}, {"member": "Al", "HSE06": 18.0, "r²SCAN": 17.0, "TASK": 17.0, "LAK": 17.0}], "agreement": {"margin": 10.0, "all methods": {"on_each_member's_sign": {"agree": 2, "disagree": 0}, "on_each_pair's_order": {"agree": 0, "disagree": 0, "too_close_to_tell": 1}}, "r²SCAN against HSE06": {"on_each_member's_sign": {"agree": 2, "disagree": 0}, "on_each_pair's_order": {"agree": 0, "disagree": 0, "too_close_to_tell": 1}, "mean_difference": -1.0, "mean_absolute_difference_as_percent_of_the_mean_size": 5.9, "mean_absolute_difference_in_changes_between_members_as_percent_of_their_mean_size": null}, "TASK against HSE06": {"on_each_member's_sign": {"agree": 2, "disagree": 0}, "on_each_pair's_order": {"agree": 0, "disagree": 0, "too_close_to_tell": 1}, "mean_difference": -0.5, "mean_absolute_difference_as_percent_of_the_mean_size": 2.9, "mean_absolute_difference_in_changes_between_members_as_percent_of_their_mean_size": null}, "LAK against HSE06": {"on_each_member's_sign": {"agree": 2, "disagree": 0}, "on_each_pair's_order": {"agree": 0, "disagree": 0, "too_close_to_tell": 1}, "mean_difference": -1.0, "mean_absolute_difference_as_percent_of_the_mean_size": 5.9, "mean_absolute_difference_in_changes_between_members_as_percent_of_their_mean_size": null}}}, {"quantity": "the gap between the cell's own filled and empty bands, at the undoped lattice, in eV", "methods_and_checks": ["Plane-wave PAW calculations in VASP 6.6.1 (our patched build) of ordered supercells with the undoped lattice, on r²SCAN's structures (with rVV10 in a layered host), with no spin–orbit coupling. Our own script unfolds their bands onto the host's. It's over the k-points that were run, and counts the dopant's own bands. It's negative where they overlap, and isn't given where the carriers are clearly free or a band is partly filled."], "members": [{"member": "N", "note": "It lowers its site's symmetry to the point group 3m. In HSE06, r²SCAN, TASK and LAK it has a moment. In HSE06, r²SCAN, TASK and LAK a band edge isn't well defined.", "HSE06": 0.827, "r²SCAN": 0.173, "TASK": 0.169, "LAK": 0.346}, {"member": "Ga", "note": "In HSE06, r²SCAN, TASK and LAK its effect on the Fermi level is uncertain."}, {"member": "Ge", "HSE06": 2.23, "r²SCAN": 1.727, "TASK": 1.998, "LAK": 2.136}, {"member": "In", "note": "In HSE06, r²SCAN, TASK and LAK it has a moment. In HSE06, r²SCAN, TASK and LAK its carriers are neither clearly free nor clearly bound. In HSE06, r²SCAN, TASK and LAK a band edge isn't well defined."}, {"member": "Sn", "HSE06": 2.178, "r²SCAN": 1.677, "TASK": 1.947, "LAK": 2.061}, {"member": "Te", "note": "Another site or form lies close, and the other methods might prefer it. In HSE06, r²SCAN, TASK and LAK its effect on the Fermi level is uncertain."}], "agreement": {"margin": 0.01, "all methods": {"on_each_member's_sign": {"agree": 3, "disagree": 0}, "on_each_pair's_order": {"agree": 3, "disagree": 0}}, "r²SCAN against HSE06": {"on_each_member's_sign": {"agree": 3, "disagree": 0}, "on_each_pair's_order": {"agree": 3, "disagree": 0}, "mean_difference": -0.553, "mean_absolute_difference_as_percent_of_the_mean_size": 31.7, "mean_absolute_difference_in_changes_between_members_as_percent_of_their_mean_size": 10.9}, "TASK against HSE06": {"on_each_member's_sign": {"agree": 3, "disagree": 0}, "on_each_pair's_order": {"agree": 3, "disagree": 0}, "mean_difference": -0.374, "mean_absolute_difference_as_percent_of_the_mean_size": 21.4, "mean_absolute_difference_in_changes_between_members_as_percent_of_their_mean_size": 30.4}, "LAK against HSE06": {"on_each_member's_sign": {"agree": 3, "disagree": 0}, "on_each_pair's_order": {"agree": 3, "disagree": 0}, "mean_difference": -0.231, "mean_absolute_difference_as_percent_of_the_mean_size": 13.2, "mean_absolute_difference_in_changes_between_members_as_percent_of_their_mean_size": 27.6}}}, {"quantity": "the Fermi level's depth into the conduction band, in eV", "methods_and_checks": ["Plane-wave PAW calculations in VASP 6.6.1 (our patched build) of ordered supercells with the undoped lattice, on r²SCAN's structures (with rVV10 in a layered host), with no spin–orbit coupling. Our own script unfolds their bands onto the host's. The rise of the absorption edge, or of the Fermi level over the valence edge, missed our check: for 10 donors in oxides and GaN, HSE06's was always above the measured one, by a median of 0.24 eV, or 82%, and the meta-GGAs' by 0.23 to 0.29 eV. It had the right order in 39 of the 41 pairs of one lab's samples that differ by over 0.05 eV. Between two shapes of cell, for 120 donors and acceptors in r²SCAN, the dopant's effect on the Fermi level differed by a median of 0.006 eV (2% of its depth), and for one in ten by over 0.04 eV (9%). Its effect on the mass differed by under 4% of the mass for nine in ten."], "members": [{"member": "P", "HSE06": 0.734, "r²SCAN": 0.701, "TASK": 0.753, "LAK": 0.686}, {"member": "As", "HSE06": 0.736, "r²SCAN": 0.702, "TASK": 0.754, "LAK": 0.688}, {"member": "Sb", "HSE06": 0.741, "r²SCAN": 0.707, "TASK": 0.759, "LAK": 0.695}, {"member": "Te", "note": "Another site or form lies close, and the other methods might prefer it. In HSE06, r²SCAN, TASK and LAK its effect on the Fermi level is uncertain.", "HSE06": 1.084, "r²SCAN": 1.019, "TASK": 1.101, "LAK": 1.004}, {"member": "Bi", "HSE06": 0.728, "r²SCAN": 0.693, "TASK": 0.742, "LAK": 0.679}], "agreement": {"margin": 0.03, "all methods": {"on_each_member's_sign": {"agree": 5, "disagree": 0}, "on_each_pair's_order": {"agree": 4, "disagree": 0, "too_close_to_tell": 6}}, "r²SCAN against HSE06": {"on_each_member's_sign": {"agree": 5, "disagree": 0}, "on_each_pair's_order": {"agree": 4, "disagree": 0, "too_close_to_tell": 6}, "mean_difference": -0.0402, "mean_absolute_difference_as_percent_of_the_mean_size": 5.0, "mean_absolute_difference_in_changes_between_members_as_percent_of_their_mean_size": 9.0}, "TASK against HSE06": {"on_each_member's_sign": {"agree": 5, "disagree": 0}, "on_each_pair's_order": {"agree": 4, "disagree": 0, "too_close_to_tell": 6}, "mean_difference": 0.0172, "mean_absolute_difference_as_percent_of_the_mean_size": 2.1, "mean_absolute_difference_in_changes_between_members_as_percent_of_their_mean_size": 1.5}, "LAK against HSE06": {"on_each_member's_sign": {"agree": 5, "disagree": 0}, "on_each_pair's_order": {"agree": 4, "disagree": 0, "too_close_to_tell": 6}, "mean_difference": -0.0542, "mean_absolute_difference_as_percent_of_the_mean_size": 6.7, "mean_absolute_difference_in_changes_between_members_as_percent_of_their_mean_size": 9.6}}}, {"quantity": "the electrons' optical mass, in free electron masses", "methods_and_checks": ["Plane-wave PAW calculations in VASP 6.6.1 (our patched build) of ordered supercells with the undoped lattice, on r²SCAN's structures (with rVV10 in a layered host), with no spin–orbit coupling. Our own script unfolds their bands onto the host's. The masses missed our check against measured plasma energies: for 10 pairs of host and dopant, HSE06's median error was 32%, and the meta-GGAs' 19 to 34%. In HSE06, Mo in In₂O₃ got no mass, and counts as a miss. P in Ge was within 1%, Sn in In₂O₃ about 10% too light, C in GaAs 45% too heavy, and Nb in SrTiO₃ 65% too light. Two labs' masses for Al in ZnO themselves differ by a factor of 1.8. Between two shapes of cell, for 120 donors and acceptors in r²SCAN, the dopant's effect on the Fermi level differed by a median of 0.006 eV (2% of its depth), and for one in ten by over 0.04 eV (9%). Its effect on the mass differed by under 4% of the mass for nine in ten."], "members": [{"member": "P", "HSE06": 0.367, "r²SCAN": 0.384, "TASK": 0.358, "LAK": 0.39}, {"member": "As", "HSE06": 0.368, "r²SCAN": 0.386, "TASK": 0.36, "LAK": 0.391}, {"member": "Sb", "HSE06": 0.364, "r²SCAN": 0.382, "TASK": 0.356, "LAK": 0.386}, {"member": "Te", "note": "Another site or form lies close, and the other methods might prefer it. In HSE06, r²SCAN, TASK and LAK its effect on the Fermi level is uncertain.", "HSE06": 0.427, "r²SCAN": 0.459, "TASK": 0.43, "LAK": 0.462}, {"member": "Bi", "HSE06": 0.374, "r²SCAN": 0.395, "TASK": 0.37, "LAK": 0.4}], "agreement": {"margin": 0.03, "all methods": {"on_each_member's_sign": {"agree": 5, "disagree": 0}, "on_each_pair's_order": {"agree": 4, "disagree": 0, "too_close_to_tell": 6}}, "r²SCAN against HSE06": {"on_each_member's_sign": {"agree": 5, "disagree": 0}, "on_each_pair's_order": {"agree": 4, "disagree": 0, "too_close_to_tell": 6}, "mean_difference": 0.0212, "mean_absolute_difference_as_percent_of_the_mean_size": 5.6, "mean_absolute_difference_in_changes_between_members_as_percent_of_their_mean_size": null}, "TASK against HSE06": {"on_each_member's_sign": {"agree": 5, "disagree": 0}, "on_each_pair's_order": {"agree": 4, "disagree": 0, "too_close_to_tell": 6}, "mean_difference": -0.0052, "mean_absolute_difference_as_percent_of_the_mean_size": 1.7, "mean_absolute_difference_in_changes_between_members_as_percent_of_their_mean_size": null}, "LAK against HSE06": {"on_each_member's_sign": {"agree": 5, "disagree": 0}, "on_each_pair's_order": {"agree": 4, "disagree": 0, "too_close_to_tell": 6}, "mean_difference": 0.0258, "mean_absolute_difference_as_percent_of_the_mean_size": 6.8, "mean_absolute_difference_in_changes_between_members_as_percent_of_their_mean_size": null}}}, {"quantity": "the electrons' optical mass over that of the undoped host's rigid bands with as many, less one, in %", "methods_and_checks": ["Plane-wave PAW calculations in VASP 6.6.1 (our patched build) of ordered supercells with the undoped lattice, on r²SCAN's structures (with rVV10 in a layered host), with no spin–orbit coupling. Our own script unfolds their bands onto the host's. Between two shapes of cell, for 120 donors and acceptors in r²SCAN, the dopant's effect on the Fermi level differed by a median of 0.006 eV (2% of its depth), and for one in ten by over 0.04 eV (9%). Its effect on the mass differed by under 4% of the mass for nine in ten."], "members": [{"member": "P", "HSE06": -1.0, "r²SCAN": 1.0, "TASK": 1.0, "LAK": 1.0}, {"member": "As", "HSE06": -1.0, "r²SCAN": 1.0, "TASK": 1.0, "LAK": 1.0}, {"member": "Sb", "HSE06": -2.0, "r²SCAN": 1.0, "TASK": 0.0, "LAK": 0.0}, {"member": "Te", "note": "Another site or form lies close, and the other methods might prefer it. In HSE06, r²SCAN, TASK and LAK its effect on the Fermi level is uncertain.", "HSE06": 4.0, "r²SCAN": 8.0, "TASK": 9.0, "LAK": 8.0}, {"member": "Bi", "HSE06": 1.0, "r²SCAN": 4.0, "TASK": 4.0, "LAK": 3.0}], "agreement": {"margin": 8.0, "all methods": {"on_each_member's_sign": {"agree": 0, "disagree": 0, "too_close_to_tell": 5}, "on_each_pair's_order": {"agree": 0, "disagree": 0, "too_close_to_tell": 10}}, "r²SCAN against HSE06": {"on_each_member's_sign": {"agree": 0, "disagree": 0, "too_close_to_tell": 5}, "on_each_pair's_order": {"agree": 0, "disagree": 0, "too_close_to_tell": 10}, "mean_difference": 2.8, "mean_absolute_difference_as_percent_of_the_mean_size": null, "mean_absolute_difference_in_changes_between_members_as_percent_of_their_mean_size": null}, "TASK against HSE06": {"on_each_member's_sign": {"agree": 0, "disagree": 0, "too_close_to_tell": 5}, "on_each_pair's_order": {"agree": 0, "disagree": 0, "too_close_to_tell": 10}, "mean_difference": 2.8, "mean_absolute_difference_as_percent_of_the_mean_size": null, "mean_absolute_difference_in_changes_between_members_as_percent_of_their_mean_size": null}, "LAK against HSE06": {"on_each_member's_sign": {"agree": 0, "disagree": 0, "too_close_to_tell": 5}, "on_each_pair's_order": {"agree": 0, "disagree": 0, "too_close_to_tell": 10}, "mean_difference": 2.4, "mean_absolute_difference_as_percent_of_the_mean_size": null, "mean_absolute_difference_in_changes_between_members_as_percent_of_their_mean_size": null}}}, {"quantity": "the scattering potential for electrons, in eV Å³", "methods_and_checks": ["Plane-wave PAW calculations in VASP 6.6.1 (our patched build) of ordered supercells with the undoped lattice, on r²SCAN's structures (with rVV10 in a layered host), with no spin–orbit coupling. Our own script unfolds their bands onto the host's. The array folds host states near the conduction edge onto each other, and the dopant's self-consistent potential mixes them. The scattering potential is the root-mean-square matrix element between those that first become nearly level, about 0.89 eV from the edge and 0.96 Å⁻¹ apart, times the cell's volume. Where a second band is nearly level at the same wavevector, the mean includes the element with it too, which may be zero by symmetry. In the Born approximation the rate of scattering between them goes as its square. It isn't a mobility, and says nothing of scattering between other states. It's left out where the dopant mixes them strongly with further levels. It hasn't been checked against measurements."], "members": [{"member": "P", "HSE06": 22.0, "r²SCAN": 21.0, "TASK": 24.0, "LAK": 23.0}, {"member": "Ge", "HSE06": 4.0, "r²SCAN": 5.0, "TASK": 6.0, "LAK": 4.0}, {"member": "As", "HSE06": 14.0, "r²SCAN": 15.0, "TASK": 18.0, "LAK": 16.0}, {"member": "Sn", "HSE06": 4.0, "r²SCAN": 3.0, "TASK": 4.0, "LAK": 6.0}, {"member": "Sb", "HSE06": 5.0, "r²SCAN": 4.0, "TASK": 4.0, "LAK": 7.0}, {"member": "Te", "note": "Another site or form lies close, and the other methods might prefer it. In HSE06, r²SCAN, TASK and LAK its effect on the Fermi level is uncertain.", "r²SCAN": 3.0, "TASK": 2.0, "LAK": 5.0}, {"member": "Bi", "HSE06": 2.0, "r²SCAN": 2.0, "TASK": 3.0}], "agreement": {"margin": 10.0, "all methods": {"on_each_member's_sign": {"agree": 2, "disagree": 0, "too_close_to_tell": 5}, "on_each_pair's_order": {"agree": 7, "disagree": 0, "too_close_to_tell": 14}}, "TASK against r²SCAN": {"on_each_member's_sign": {"agree": 2, "disagree": 0, "too_close_to_tell": 5}, "on_each_pair's_order": {"agree": 9, "disagree": 0, "too_close_to_tell": 12}, "mean_difference": 1.14, "mean_absolute_difference_as_percent_of_the_mean_size": null, "mean_absolute_difference_in_changes_between_members_as_percent_of_their_mean_size": null}, "HSE06 against r²SCAN": {"on_each_member's_sign": {"agree": 2, "disagree": 0, "too_close_to_tell": 4}, "on_each_pair's_order": {"agree": 5, "disagree": 0, "too_close_to_tell": 10}, "mean_difference": 0.167, "mean_absolute_difference_as_percent_of_the_mean_size": null, "mean_absolute_difference_in_changes_between_members_as_percent_of_their_mean_size": null}, "LAK against r²SCAN": {"on_each_member's_sign": {"agree": 2, "disagree": 0, "too_close_to_tell": 4}, "on_each_pair's_order": {"agree": 5, "disagree": 0, "too_close_to_tell": 10}, "mean_difference": 1.67, "mean_absolute_difference_as_percent_of_the_mean_size": null, "mean_absolute_difference_in_changes_between_members_as_percent_of_their_mean_size": null}}}]}